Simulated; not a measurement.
{"material": "Co(0001) on MgSiN₂(100) (β-NaFeO₂ structure)", "family": "metal films on covalent crystals", "design": {"metal": "Co(0001)", "substrate": "MgSiN2(100)"}, "interface": "Co(0001) on MgSiN₂(100) (β-NaFeO₂ structure)", "metal_structure": "hcp", "model": "A clean film on a clean face, at 0 K. It is strained to a common cell with at least six of its atoms to a layer, and never to a smaller one or a multiple of that, even where the two lattices match, so it usually meets the face at many different sites. The work of adhesion is the work to part them, or twice the metal's surface energy if that is less. The contact angle follows from it by the Young–Dupré equation.", "method": "r²SCAN+rVV10 with PAW at 450 eV, in the DFT code. The learned potential PET-MAD searched for the face's reconstruction and the film's placing, and DFT relaxed the lowest that it found, with the ceramic's lower half held and the film's outer layers rigid. There is no dipole correction. Each material's crystal and surface energy, and an insulator's band edges, were calculated once beforehand, and aren't among this design's timed runs.", "check_against_measurements": {"summary": "This method failed its check. The work of adhesion was compared with published wetting, mostly read at second hand. Nearly all is of liquid drops, whose works were divided by 0.78, the median ratio of the liquids' measured tensions to the calculated surface energies. On 27 pairs, changes were 0.65 J/m² off, where 0.45 was allowed and predicting none gives 0.61, and the values were 0.7 J/m² too high on average, perhaps because the measured faces were oxidised. Changes of metal on one crystal were 0.44 off, against 0.70, and changes of crystal 0.92, against 0.36. The angle was not scored, and the height and the barrier are unchecked. Only six of the listed crystals were compared, and no film of Sb, Bi or a compound.", "properties": {}}, "warnings": ["The pair was screened for reactions by a potential with no spin, which can miss this metal's."], "work_of_adhesion_J_per_m2": 2.15, "work_to_part_J_per_m2": 2.15, "work_to_part_before_sides_relax_J_per_m2": 3.12, "work_to_part_by_PET_MAD_J_per_m2": 2.42, "given_back_as_sides_relax_J_per_m2": {"film": 0.21, "ceramic": 0.76}, "contact_angle_degrees": 99, "metal_surface_energy_J_per_m2": 2.55, "ceramic_surface_energy_mean_of_both_faces_J_per_m2": 2.28, "first_layer_above_highest_ceramic_atom_angstrom": 1.86, "first_layer_to_nearest_ceramic_atom": {"Co–N": {"least_angstrom": 2.11, "mean_angstrom": 2.57, "film_atoms": 12, "film_atoms_near_the_least": 6, "near_means_within_angstrom": 0.35}, "Co–Mg": {"least_angstrom": 2.55, "mean_angstrom": 3.0, "film_atoms": 12, "film_atoms_near_the_least": 7, "near_means_within_angstrom": 0.35}, "Co–Si": {"least_angstrom": 2.26, "mean_angstrom": 2.99, "film_atoms": 12, "film_atoms_near_the_least": 3, "near_means_within_angstrom": 0.35}}, "in_the_top_angstrom_of_a_cell_of_the_bare_face": "3 N, 2 Mg and 2 Si", "area_angstrom2": 64.2, "film_principal_strains": [0.0101, 0.0064], "angle_as_laid_between_film_shortest_in_plane_bond_and_face_shortest_repeat_degrees": 0.0, "k_mesh": [5, 2, 1], "electron_barrier_with_HSE06_edges_eV": 3.2, "ceramic_HSE06_gap_on_its_mesh_eV": 5.58, "barrier_range_over_the_middle_atoms_eV": 0.57, "barrier_definition": "The bulk's HSE06 conduction edge, lined up on the electrostatic potential at the slab's middle atoms, less the slab's r²SCAN+rVV10 Fermi level. The range is the span of those atoms' line-ups. That span is between single sites of a thin, relaxed slab, and isn't the mean's error. In 173 test designs the innermost atoms alone moved the mean by at most about 0.25 eV.", "bulk_HSE06_and_r2SCAN_edges_seconds_on_16_CPUs": 57, "crystals": ["MgSiN₂ is indexed in Pna21, with a = 5.263 Å, b = 6.444 Å, c = 4.979 Å, as DFT relaxed it. It started from the Materials Project's entry mp-3677, which PET-MAD relaxed first."], "structure_relaxed_by_PET_MAD": {"cell_angstrom": [[0.0, 4.979, 0.0], [-12.888, 0.0, 0.0], [0.0, 0.0, 27.703]], "elements": ["N", "N", "Mg", "Mg", "Si", "Si", "N", "N", "N", "N", "Si", "Si", "Mg", "Mg", "N", "N", "N", "N", "Mg", "Mg", "Si", "Si", "N", "N", "N", "N", "Si", "Si", "Mg", "Mg", "N", "N", "N", "N", "Mg", "Mg", "Si", "Si", "N", "N", "N", "N", "Si", "Si", "Mg", "Mg", "N", "N", "N", "N", "Mg", "Mg", "Si", "Si", "N", "N", "N", "N", "Si", "Si", "Mg", "Mg", "N", "N", "Co", "Co", "Co", "Co", "Co", "Co", "Co", "Co", "Co", "Co", "Co", "Co", "Co", "Co", "Co", "Co", "Co", "Co", "Co", "Co", "Co", "Co", "Co", "Co", "Co", "Co", "Co", "Co", "Co", "Co", "Co", "Co", "Co", "Co", "Co", "Co", "Co", "Co", "Co", "Co", "Co", "Co", "Co", "Co", "Co", "Co", "Co", "Co"], "positions_angstrom": [[-5.499, 4.513, 5.5], [-11.943, 4.513, 5.5], [-5.625, 2.503, 5.537], [-12.069, 2.503, 5.537], [-2.481, 2.601, 6.056], [-8.925, 2.601, 6.056], [-2.608, 4.218, 5.852], [-9.052, 4.218, 5.852], [-3.867, 1.714, 6.28], [-10.311, 1.714, 6.28], [-4.124, 4.934, 6.349], [-10.567, 4.934, 6.349], [-0.771, 4.92, 6.391], [-7.215, 4.92, 6.391], [-0.985, 2.024, 6.592], [-7.428, 2.024, 6.592], [-4.21, 4.555, 8.116], [-10.654, 4.555, 8.116], [-4.063, 2.438, 8.281], [-10.506, 2.438, 8.281], [-0.795, 2.505, 8.318], [-7.239, 2.505, 8.318], [-0.62, 4.223, 8.411], [-7.064, 4.223, 8.411], [-5.841, 1.727, 8.925], [-12.285, 1.727, 8.925], [-5.635, 0.001, 9.025], [-12.079, 0.001, 9.025], [-2.43, 4.919, 9.099], [-8.874, 4.919, 9.099], [-2.22, 2.043, 9.228], [-8.664, 2.043, 9.228], [-5.447, 4.529, 10.71], [-11.898, 4.546, 10.716], [-5.659, 2.42, 10.885], [-12.105, 2.442, 10.882], [-2.422, 2.492, 10.943], [-8.866, 2.486, 10.938], [-2.604, 4.218, 11.03], [-9.058, 4.215, 11.042], [-3.836, 1.724, 11.59], [-10.289, 1.744, 11.58], [-4.037, -0.01, 11.643], [-10.487, 0.013, 11.644], [-0.798, 4.934, 11.697], [-7.233, 4.897, 11.693], [-1.013, 2.054, 11.917], [-7.467, 1.999, 11.899], [-4.234, 4.475, 13.306], [-10.7, 4.558, 13.322], [-4.054, 2.399, 13.596], [-10.46, 2.471, 13.578], [-0.83, 2.54, 13.609], [-7.274, 2.428, 13.604], [-0.632, 4.265, 13.635], [-7.067, 4.151, 13.592], [-5.853, 1.619, 14.199], [-12.277, 1.806, 14.243], [-5.643, -0.115, 14.281], [-12.088, 0.04, 14.297], [-2.461, -0.058, 14.268], [-8.875, -0.099, 14.263], [-2.211, 2.044, 14.615], [-8.67, 2.043, 14.625], [-3.412, 0.134, 16.549], [-3.264, 2.651, 16.235], [-5.543, 1.458, 16.165], [-7.598, 0.089, 16.499], [-5.48, 3.922, 16.378], [-7.733, 2.615, 16.32], [-9.737, 1.38, 16.274], [-11.899, 0.034, 16.473], [-9.83, 3.816, 16.466], [-11.966, 2.47, 16.136], [-14.186, 1.388, 16.308], [-14.049, 3.912, 16.41], [-2.616, 1.395, 18.289], [-2.624, 3.82, 18.272], [-4.739, 2.59, 18.216], [-6.902, 1.41, 18.265], [-4.867, 0.139, 18.29], [-6.927, 3.815, 18.278], [-9.064, 2.595, 18.298], [-11.192, 1.38, 18.236], [-9.109, 0.131, 18.273], [-11.25, 3.789, 18.295], [-13.337, 2.587, 18.246], [-13.393, 0.136, 18.271], [-3.35, 0.116, 20.199], [-3.35, 2.605, 20.199], [-5.498, 1.361, 20.199], [-7.646, 0.116, 20.199], [-5.498, 3.85, 20.199], [-7.646, 2.605, 20.199], [-9.794, 1.361, 20.199], [-11.942, 0.116, 20.199], [-9.794, 3.85, 20.199], [-11.942, 2.605, 20.199], [-14.09, 1.361, 20.199], [-14.09, 3.85, 20.199], [-2.634, 1.361, 22.203], [-2.634, 3.85, 22.203], [-4.782, 2.605, 22.203], [-6.93, 1.361, 22.203], [-4.782, 0.116, 22.203], [-6.93, 3.85, 22.203], [-9.078, 2.605, 22.203], [-11.226, 1.361, 22.203], [-9.078, 0.116, 22.203], [-11.226, 3.85, 22.203], [-13.374, 2.605, 22.203], [-13.374, 0.116, 22.203]]}, "structure_relaxed_by_DFT": {"cell_angstrom": [[0.0, 4.979, 0.0], [-12.888, 0.0, 0.0], [0.0, 0.0, 27.703]], "elements": ["N", "N", "Mg", "Mg", "Si", "Si", "N", "N", "N", "N", "Si", "Si", "Mg", "Mg", "N", "N", "N", "N", "Mg", "Mg", "Si", "Si", "N", "N", "N", "N", "Si", "Si", "Mg", "Mg", "N", "N", "N", "N", "Mg", "Mg", "Si", "Si", "N", "N", "N", "N", "Si", "Si", "Mg", "Mg", "N", "N", "N", "N", "Mg", "Mg", "Si", "Si", "N", "N", "N", "N", "Si", "Si", "Mg", "Mg", "N", "N", "Co", "Co", "Co", "Co", "Co", "Co", "Co", "Co", "Co", "Co", "Co", "Co", "Co", "Co", "Co", "Co", "Co", "Co", "Co", "Co", "Co", "Co", "Co", "Co", "Co", "Co", "Co", "Co", "Co", "Co", "Co", "Co", "Co", "Co", "Co", "Co", "Co", "Co", "Co", "Co", "Co", "Co", "Co", "Co", "Co", "Co", "Co", "Co"], "positions_angstrom": [[-5.499, 4.513, 5.5], [-11.943, 4.513, 5.5], [-5.625, 2.503, 5.537], [-12.069, 2.503, 5.537], [-2.481, 2.601, 6.056], [-8.925, 2.601, 6.056], [-2.608, 4.218, 5.852], [-9.052, 4.218, 5.852], [-3.867, 1.714, 6.28], [-10.311, 1.714, 6.28], [-4.124, 4.934, 6.349], [-10.567, 4.934, 6.349], [-0.771, 4.92, 6.391], [-7.215, 4.92, 6.391], [-0.985, 2.024, 6.592], [-7.428, 2.024, 6.592], [-4.21, 4.555, 8.116], [-10.654, 4.555, 8.116], [-4.063, 2.438, 8.281], [-10.506, 2.438, 8.281], [-0.795, 2.505, 8.318], [-7.239, 2.505, 8.318], [-0.62, 4.223, 8.411], [-7.064, 4.223, 8.411], [-5.841, 1.727, 8.925], [-12.285, 1.727, 8.925], [-5.635, 0.001, 9.025], [-12.079, 0.001, 9.025], [-2.43, 4.919, 9.099], [-8.874, 4.919, 9.099], [-2.22, 2.043, 9.228], [-8.664, 2.043, 9.228], [-5.457, 4.528, 10.712], [-11.907, 4.537, 10.716], [-5.666, 2.428, 10.876], [-12.112, 2.438, 10.871], [-2.424, 2.489, 10.933], [-8.872, 2.49, 10.931], [-2.611, 4.218, 11.035], [-9.065, 4.219, 11.039], [-3.846, 1.727, 11.569], [-10.297, 1.739, 11.569], [-4.046, -0.006, 11.638], [-10.497, 0.007, 11.641], [-0.802, 4.925, 11.718], [-7.242, 4.914, 11.698], [-1.011, 2.044, 11.889], [-7.467, 2.021, 11.881], [-4.255, 4.487, 13.305], [-10.715, 4.533, 13.316], [-4.06, 2.406, 13.566], [-10.489, 2.449, 13.557], [-0.856, 2.5, 13.592], [-7.302, 2.453, 13.589], [-0.647, 4.227, 13.661], [-7.09, 4.185, 13.614], [-5.872, 1.657, 14.184], [-12.308, 1.757, 14.232], [-5.658, -0.069, 14.268], [-12.099, 0.011, 14.301], [-2.475, -0.064, 14.267], [-8.905, -0.059, 14.247], [-2.249, 2.021, 14.537], [-8.705, 2.069, 14.568], [-3.413, 0.172, 16.63], [-3.18, 2.707, 16.306], [-5.46, 1.462, 16.262], [-7.516, 0.034, 16.569], [-5.398, 3.907, 16.431], [-7.637, 2.57, 16.377], [-9.645, 1.305, 16.389], [-11.81, 0.015, 16.538], [-9.791, 3.778, 16.535], [-11.901, 2.49, 16.244], [-14.076, 1.419, 16.318], [-13.96, 3.944, 16.474], [-2.525, 1.402, 18.379], [-2.544, 3.855, 18.399], [-4.667, 2.574, 18.321], [-6.825, 1.364, 18.36], [-4.758, 0.117, 18.447], [-6.844, 3.791, 18.41], [-8.976, 2.557, 18.38], [-11.129, 1.379, 18.349], [-9.005, 0.089, 18.408], [-11.156, 3.81, 18.437], [-13.264, 2.602, 18.312], [-13.311, 0.147, 18.405], [-3.27, 0.109, 20.433], [-3.27, 2.599, 20.433], [-5.418, 1.354, 20.433], [-7.566, 0.109, 20.433], [-5.418, 3.843, 20.433], [-7.566, 2.599, 20.433], [-9.714, 1.354, 20.433], [-11.862, 0.109, 20.433], [-9.714, 3.843, 20.433], [-11.862, 2.599, 20.433], [-14.01, 1.354, 20.433], [-14.01, 3.843, 20.433], [-2.554, 1.354, 22.436], [-2.554, 3.843, 22.436], [-4.702, 2.599, 22.436], [-6.85, 1.354, 22.436], [-4.702, 0.109, 22.436], [-6.85, 3.843, 22.436], [-8.998, 2.599, 22.436], [-11.146, 1.354, 22.436], [-8.998, 0.109, 22.436], [-11.146, 3.843, 22.436], [-13.294, 2.599, 22.436], [-13.294, 0.109, 22.436]]}, "run_times": ["search of a film's placings with PET-MAD (112 atoms): 94 s on 16 vCPUs (AMD EPYC).", "r²SCAN+rVV10 relaxation of a slab (112 atoms): 356 s on 60 vCPUs (Intel Xeon).", "r²SCAN+rVV10 relaxation of a slab, 4 runs (48 to 64 atoms): 65 to 567 s each on 16 vCPUs (AMD EPYC, Intel Xeon).", "r²SCAN+rVV10 levels of a slab (112 atoms): 122 s on 60 vCPUs (Intel Xeon)."]}